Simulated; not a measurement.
{"formula": "Rb2Ca2NpO6", "space_group": "C2/m", "property": "electric field gradients and quadrupole couplings", "method": {"name": "r²SCAN+U (U = 1 eV on Np)", "program": "dft", "known_error": "In our tests on 74 crystals, none a known magnet or with a U, 83 quadrupole couplings lay typically 10% from the measured ones, but small ones can be far off, and in four salts with nearly degenerate d orbitals Fe's Mössbauer splittings were mostly 1.6 to 3 times too large."}, "notes": ["The gradients are for atoms at rest. Vzz is the tensor's principal value of largest size. A coupling is the size of eQVzz/h, for the isotope's tabulated quadrupole moment Q (Stone, IAEA, INDC(NDS)-0833, 2021). A site's number counts its element's sites in the structure's order.", "Spin–orbit coupling is left out, which can move the gradients at and beside Np. In our tests it moved some heavy elements' by next to nothing, and Bi's in Bi₂Se₃ by over half.", "The gradients are those of the magnetic state, whose order, uneven filling of the orbitals or slight distortion can give a site a gradient or an asymmetry that the structure's symmetry forbids. Where it makes a site's atoms differ, the largest is given. An NQR line leaves out the hyperfine field of that order, which would split it.", "The remaining notes are on the crystal's structure and ground state.", "The ground state's moments on neptunium are the spins alone, without the orbital moments that spin–orbit coupling brings. The real moments on neptunium, and their order, may be quite different, or they may vanish.", "With spin–orbit coupling a gap in r²SCAN+U is usually too narrow, so it needn't be nearer the real one than the gap without.", "r²SCAN+U can choose the wrong magnetic order, or give one to a crystal that really has none."], "caution": "The crystal's structure or ground state is in some doubt; see the notes after the results.", "values": {"sites": {"Rb": {"Vzz_1e21_V_per_m2": -9.27, "asymmetry": 0.26, "Vzz_axis": "at 44° to its shortest bond (to O)", "isotope": "87Rb", "quadrupole_coupling_size_MHz": 29.9, "highest_NQR_line_MHz": 15.1}, "Ca": {"Vzz_1e21_V_per_m2": 3.38, "asymmetry": 0.07, "isotope": "43Ca", "quadrupole_coupling_size_MHz": 3.34, "highest_NQR_line_MHz": 0.714}, "Np": {"Vzz_1e21_V_per_m2": null}, "O1": {"Vzz_1e21_V_per_m2": 2.36, "asymmetry": 0.2, "isotope": "17O", "quadrupole_coupling_size_MHz": 1.46, "highest_NQR_line_MHz": 0.435}, "O2": {"Vzz_1e21_V_per_m2": 2.47, "asymmetry": 0.18, "isotope": "17O", "quadrupole_coupling_size_MHz": 1.53, "highest_NQR_line_MHz": 0.455}}}, "structure": {"cell": {"a": 6.012, "b": 10.211, "c": 6.883, "beta": 107.99}, "sites": [["Rb", "4g", 0, 0.1741, 0], ["Ca", "4h", 0, 0.3358, 0.5], ["Np", "2c", 0, 0, 0.5], ["O", "4i", 0.2319, 0, 0.3307], ["O", "8j", 0.2043, 0.1514, 0.668]], "relaxed_in": "r²SCAN+U (U = 1 eV on Np)", "starting_structure": "a calculated one from the Alexandria database"}, "ground_state": {"method": "r²SCAN+U", "program": "dft", "energy_above_hull_meV_per_atom": 34, "magnetic_order": "ferromagnetic", "kind_of_order_is_decided_in_this_method": false}, "notes_on_the_results": {"notes": ["In 10²¹ V/m², Vzz comes out as +38.4 (asymmetry 0.25) at Np. That isn't given as a value, since the f shell may be partly filled, and this calculation can't be relied on for which of its orbitals are filled.", "The remaining notes are on the crystal's structure and ground state.", "The magnetic order is undecided, since the lowest states are too close to rank with confidence.", "The electrons with a U may settle in several states, and this is the lowest that a search found in this cell."]}, "run_times": {"this_property": ["r²SCAN+U single point with electric field gradients (11 atoms, 192 k-points, spin-polarised): 33 s on 16 vCPUs (Intel Xeon)."]}}